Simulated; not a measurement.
{"formula": "TiNi", "space_group": "P31m", "property": "plasma frequency and Fermi velocity", "method": {"name": "r²SCAN", "program": "The DFT code and BoltzTraP2 26.3.1", "known_error": "In our tests on 28 metals, its plasma frequencies missed the measured ones by 13% in the median and were mostly too high, most of all in the magnets Fe and FeSn, at 1.7 and 2.6 times the measured."}, "notes": ["BoltzTraP2 interpolated the bands from 280 irreducible k-points. The sums over the Fermi surface are at 300 K, without spin–orbit coupling. The plasma frequency is Drude's, unscreened. All electrons are taken to have one mean free path λ, which isn't calculated. Correlations that make electrons heavier are left out.", "These are the figures of the magnetic order that is given, and can change much with that order.", "The remaining notes are on the crystal's structure and ground state.", "r²SCAN can give a metal moments that are too large, or that the real one lacks, and can choose the wrong order."], "caution": "The crystal's structure or ground state is in some doubt; see the notes after the results.", "values": {"plasma_frequency_eV": 2.39, "rms_fermi_velocity_1e5_m_per_s": 2.04, "resistivity_times_mean_free_path_1e-16_ohm_m2": 19.8, "lowest_plasma_frequency_eV": 2.06, "highest_plasma_frequency_eV": 2.95, "resistivity_times_mean_free_path_along_best_axis_1e-16_ohm_m2": 12.8, "resistivity_times_mean_free_path_along_worst_axis_1e-16_ohm_m2": 27.2, "spin_polarisation_of_current_percent": -11}, "structure": {"cell": {"a": 7.216, "c": 5.318}, "sites": [["Ti", "1a", 0, 0, 0], ["Ti", "2b", "1/3", "2/3", 0.1133], ["Ti", "3c", 0.3226, 0, 0.7122], ["Ti", "3c", 0.6611, 0, 0.4187], ["Ni", "1a", 0, 0, 0.4565], ["Ni", "2b", "1/3", "2/3", 0.6556], ["Ni", "3c", 0.3094, 0, 0.1899], ["Ni", "3c", 0.64, 0, 0.9282]], "relaxed_in": "r²SCAN", "starting_structure": "a calculated one from the Materials Project"}, "ground_state": {"method": "r²SCAN", "program": "dft", "energy_above_hull_meV_per_atom": 28, "magnetic_order": "ferromagnetic"}, "notes_on_the_results": {"notes": ["The plasma frequency is 2.06 eV in the ab plane and 2.95 along c, with a root mean square of 2.39.", "The resistivity times λ is 27.2 × 10⁻¹⁶ Ω m² in the ab plane and 12.8 along c, with a harmonic mean of 19.8.", "The mean plasma frequency is 1.60 eV for the majority spin and 1.78 eV for the minority spin, which add in squares. In these sums the two spins have 0.45 and 0.26 states per eV and atom, with root-mean-square velocities of 1.71 and 2.51 × 10⁵ m/s. With one relaxation time, the current's spin polarisation is 11%, in favour of the minority spin.", "The remaining notes are on the crystal's structure and ground state.", "The crystal lies 28 meV per atom above another structure of this formula, one from the Materials Project in space group P2_1/m."]}, "run_times": {"this_property": ["r²SCAN single point with band energies, 7 runs (18 atoms, 490 k-points, spin-polarised): from 74 s (bands at 44 k-points) to 2.3 min (bands at 280 k-points) on 16 vCPUs (AMD EPYC), summing to 12 min.", "BoltzTraP2, band interpolation and Boltzmann transport, 3 runs (18 atoms): from 6 s (28 bands, 44 irreducible k-points) to 8 s (29 bands, 280 irreducible k-points) on 4 vCPUs (Intel Xeon), summing to 21 s.", "Together these used 3.2 vCPU-hours."]}}